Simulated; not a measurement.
{"formula": "NbMnB4", "space_group": "P6/mmm", "property": "orbital make-up of the electronic states", "method": {"name": "r²SCAN, with Löwdin's projections of the states", "program": "our DFT code", "known_error": "In our tests on 61 crystals, our DFT code and VASP agreed within 0.05 eV on a centre and 1 point on a share nine times in ten, but another choice of orbitals often changes a share by 10 to 60% of itself, and typically moves a centre by 0.1 eV, or by 0.3 for an early metal's d and 0.7 for a metal's p."}, "notes": ["Our DFT code projects the states on free atoms' orbitals, made orthogonal by Löwdin's method, and our own script averages over energy, so counts and shares are approximate.", "A shell's centre is the mean energy of the middle 80% of its filled states, over all its element's atoms, and its marks are the means around their 10% and 90% points. Its count includes its share of the bonds, so a formally empty shell has one too.", "Energies are from the Fermi level, and states are counted down to −12 eV, or −17 for Nb 4d and B 2p. A shell may have gaps between its marks, so its centre is a mean and needn't be a level. Weight in a distant band can pull a mark far out, and the centre too.", "Densities of states are of both spins, and are converged to about 5%, except beside narrow peaks and in dips. Those at the Fermi level are averaged over about 0.1 eV, so beside a steep edge they take in its tail.", "The rest of the states lies in shells that aren't named, such as most elements' outer s, or in no orbital, as between the atoms. Most metals' empty p shells aren't projected on, so their neighbours' counts and shares take in part of that weight.", "The remaining notes are on the crystal's structure and ground state.", "r²SCAN can give a metal moments that are too large, or that the real one lacks, and can choose the wrong order."], "values": {"filled_shells": {"Nb 4d": {"electrons_per_atom": 4.1, "centre_eV": -4.54, "lower_mark_eV": -9.9, "upper_mark_eV": -1.0}, "Mn 3d": {"electrons_per_atom": 5.7, "centre_eV": -3.44, "lower_mark_eV": -6.5, "upper_mark_eV": -1.2}, "B 2p": {"electrons_per_atom": 2.6, "centre_eV": -6.18, "lower_mark_eV": -11.0, "upper_mark_eV": -2.8}}, "states_at_the_fermi_level_per_eV_per_atom": 0.28, "mean_states_per_eV_per_atom_in_ranges_from_the_fermi_level": {"−1.5 to 0 eV": 0.19, "−0.3 to 0 eV": 0.24, "0 to 0.3 eV": 0.33, "0 to 1.5 eV": 0.45}, "shares_at_the_fermi_level_percent": {"Mn 3d": 37, "Nb 4d": 36, "B 2p": 23, "the rest": 5}, "states_at_the_fermi_level_per_eV_per_atom_of_its_element": {"Nb 4d": 0.59, "Mn 3d": 0.62, "B 2p": 0.094}}, "structure": {"cell": {"a": 3.038, "c": 6.442}, "sites": [["Nb", "1a", 0, 0, 0], ["Mn", "1b", 0, 0, 0.5], ["B", "4h", "1/3", "2/3", 0.2634]], "relaxed_in": "r²SCAN", "starting_structure": "a calculated one from the Open Quantum Materials Database"}, "ground_state": {"method": "r²SCAN", "program": "our DFT code", "energy_above_hull_meV_per_atom": 32, "magnetic_order": "ferromagnetic"}, "notes_on_the_results": {"notes": ["Within 1.5 eV of the Fermi level the density of states, per eV and atom and averaged over about 0.1 eV, is highest (0.65) at +1.35 eV. Within 1.5 eV of the Fermi level it is lowest (0.15) at −0.65 eV."]}, "run_times": {"this_property": ["Our DFT code, r²SCAN single point with density of states (6 atoms, 1,014 k-points, 6,250-point k-mesh for the density of states, spin-polarised): 11 s on 16 vCPUs (AMD EPYC)."]}}